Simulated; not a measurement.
{"formula": "Ba3YPt2O9", "space_group": "P-3m1", "property": "magnetocrystalline anisotropy and orbital moments", "method": {"name": "r²SCAN with spin–orbit coupling, by second variation with a local stand-in for r²SCAN's exchange–correlation kernel in the spins' response", "program": "dft", "known_error": "On 20 ferromagnetic metals in our tests, given their measured structures and orders, it had the measured easy direction for 15 and the anisotropy constant within a factor of two for 10, but another order can reverse its sign."}, "notes": ["These values belong to the calculated collinear order, which may well not be the real one, and another order would have others.", "The finest k-mesh has 1,944 points, with 122 empty bands and a smearing of 0.1 eV.", "An element's sites are numbered as they come in the structure.", "The remaining notes are on the crystal's structure and ground state.", "Without a U, r²SCAN can turn an insulating oxide or halide with moments into a metal.", "r²SCAN can give a metal moments that are too large, or that the real one lacks, and can choose the wrong order."], "caution": "The crystal's structure or ground state is in some doubt; see the notes after the results.", "structure": {"cell": {"a": 5.841, "c": 7.192}, "sites": [["Ba", "1a", 0, 0, 0], ["Ba", "2d", "1/3", "2/3", 0.3204], ["Y", "1b", 0, 0, 0.5], ["Pt", "2d", "1/3", "2/3", 0.8372], ["O", "3e", 0.5, 0, 0], ["O", "6i", 0.1759, 0.8241, 0.6791]], "relaxed_in": "r²SCAN", "starting_structure": "a calculated one from the Alexandria database"}, "values": {"anisotropy_constant_MJ_per_m3": null}, "ground_state": {"method": "r²SCAN", "program": "dft", "energy_above_hull_meV_per_atom": 49, "magnetic_order": "ferromagnetic"}, "notes_on_the_results": {"notes": ["None of the figures below is given as a value, since it is an oxide or a halide that comes out as a metal, which is often false and then spoils the anisotropy.", "Spin–orbit coupling is added to the collinear state by second variation. In r²SCAN the spin moments within atomic spheres are Pt 0.17, O1 0.10, O2 0.03 μB. The net spin moment gives μ₀M = 0.05 T.", "The spins come out lying in the plane at right angles to c. Along c they cost 0.57 meV per magnetic atom more, so K = −0.86 MJ/m³, to within about 0.25 from the k-points and their smearing.", "Orbital moments within atomic spheres, in second variation, with the spins along c and then along a, and positive where parallel to the atom's spin: Pt 0.078 and 0.078; O1 0.015 and 0.017; O2 0.006 and 0.005 μB.", "The remaining notes are on the crystal's structure and ground state.", "The Pt ions lie on a symmetry axis and, by a rough count from the net moment, may have their d level partly filled. Uniform strains that split it led to no clearly lower state, but no run started from a Jahn–Teller distortion that alternates from ion to ion. So r²SCAN could have missed a gap that needs such a distortion, or an order of the orbitals or charges.", "The ground state's Fermi level lies about 0.2 eV below a gap of about 1.1 eV, with 1 hole between them for every 15 atoms.", "The moments vanish in a run with spin–orbit coupling, so the magnetic order that is given may exist only without it."]}, "run_times": {"this_property": ["r²SCAN single point with force-theorem magnetic anisotropy, 2 runs (15 atoms, 243 k-points, spin-polarised): 51 s and 1.9 min (1,944-point k-mesh for the non-self-consistent bands) on 16 vCPUs.", "pymatgen, Ewald sums of magnetic dipoles: 1 s on 4 vCPUs (Intel Xeon).", "Together these used 44 vCPU-minutes."]}}